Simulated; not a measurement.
{"formula": "ZnIn2Te2S2", "space_group": "C2", "property": "orbital make-up of the electronic states", "method": {"name": "r²SCAN+rVV10, with Löwdin's projections of the states", "program": "our DFT code", "known_error": "In our tests on 61 crystals, our DFT code and VASP agreed within 0.05 eV on a centre and 1 point on a share nine times in ten, but another choice of orbitals often changes a share by 10 to 60% of itself, and typically moves a centre by 0.1 eV, or by 0.3 for an early metal's d and 0.7 for a metal's p."}, "notes": ["Our DFT code projects the states on free atoms' orbitals, made orthogonal by Löwdin's method, and our own script averages over energy, so counts and shares are approximate.", "A shell's centre is the mean energy of the middle 80% of its filled states, over all its element's atoms, and its marks are the means around their 10% and 90% points. Its count includes its share of the bonds, so a formally empty shell has one too.", "In our tests against measurement (in arXiv:1505.05245 and arXiv:2007.11150), r²SCAN put the d states of Zn and Cd 1.6 to 3.2 eV too high.", "Energies are from the valence-band top, and states are counted down to −17 eV. A shell may have gaps between its marks, so its centre is a mean and needn't be a level. Weight in a distant band can pull a mark far out, and the centre too.", "The shares of the highest filled and the lowest empty state are means over any states that are degenerate with them. Those within 0.3 eV can differ, since a flatter band nearby can outweigh that state.", "The rest of the states lies in shells that aren't named, such as most elements' outer s, or in no orbital, as between the atoms. Most metals' empty p shells aren't projected on, so their neighbours' counts and shares take in part of that weight.", "These states are calculated without spin–orbit coupling, which would split In 5p and Te 5p.", "The remaining notes are on the crystal's structure and ground state.", "Without spin–orbit coupling, a narrow gap in r²SCAN+rVV10 of a compound of Sb, Te, Hg or Tl can be too wide as well as too narrow."], "values": {"filled_shells": {"Zn 3d": {"electrons_per_atom": 10.0, "centre_eV": -6.9, "lower_mark_eV": -7.0, "upper_mark_eV": -6.5}, "In 5s": {"electrons_per_atom": 1.0, "centre_eV": -6.37, "lower_mark_eV": -12.3, "upper_mark_eV": -3.6}, "In 5p": {"electrons_per_atom": 1.6, "centre_eV": null, "lower_mark_eV": null, "upper_mark_eV": -1.6}, "Te 5s": {"electrons_per_atom": 1.8, "centre_eV": -10.84, "lower_mark_eV": -11.6, "upper_mark_eV": -6.5}, "Te 5p": {"electrons_per_atom": 4.5, "centre_eV": -2.31, "lower_mark_eV": -5.1, "upper_mark_eV": -0.7}, "S 3p": {"electrons_per_atom": 4.8, "centre_eV": -2.99, "lower_mark_eV": -5.7, "upper_mark_eV": -1.3}}, "shares_within_0.3_eV_of_the_valence_band_top_percent": {"Te 5p": 81, "S 3p": 7, "In 5p": 5, "Te 5s": 4, "In 5s": 1, "Zn 3d": 1, "the rest": 3}, "shares_within_0.3_eV_of_the_conduction_band_bottom_percent": {"In 5s": 31, "S 3p": 14, "Te 5p": 13, "In 5p": 12, "Te 5s": 2, "the rest": 29}, "shares_of_the_highest_filled_state_percent": {"Te 5p": 79, "S 3p": 13, "In 5p": 3, "Te 5s": 2, "Zn 3d": 1, "the rest": 2}, "shares_of_the_lowest_empty_state_percent": {"In 5s": 32, "S 3p": 13, "Te 5p": 11, "In 5p": 7, "Te 5s": 5, "the rest": 31}}, "structure": {"cell": {"a": 8.179, "b": 11.522, "c": 5.893, "beta": 133.61}, "sites": [["Zn", "2a", 0, 0, 0], ["In", "2a", 0, 0.5071, 0], ["In", "2b", 0, 0.7756, 0.5], ["Te", "4c", 0.204, 0.1469, 0.4742], ["S", "4c", 0.2437, 0.8869, 0.004]], "relaxed_in": "r²SCAN+rVV10", "starting_structure": "a calculated one from the Open Quantum Materials Database"}, "ground_state": {"method": "r²SCAN+rVV10", "program": "our DFT code", "energy_above_hull_meV_per_atom": 64, "magnetic_order": "none"}, "notes_on_the_results": {"notes": ["Part of In 5p lies far down, among the s bands, which pull its lower mark down to −12.5 eV, and can pull its centre too, which comes out at −5.29 eV, so neither is given as a value."]}, "run_times": {"this_property": ["Our DFT code, r²SCAN+rVV10 single point with density of states (7 atoms, 5×5×5 k-mesh, 11×11×11 k-mesh for the density of states): 42 s on 16 vCPUs (AMD EPYC)."]}}